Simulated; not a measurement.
{"material": "amorphous C₄₀Si₃₁H₂₉ at 1.736 g/cm³", "nominal_atomic_percent": {"C": 40.0, "H": 29.0, "Si": 31.0}, "how_its_cells_were_made": "Learned potentials (NEPs) cooled 6 melts of about 124 atoms (starting temperature 3400 to 4000 K) at 7.4 to 35 K/ps, at the stated density. Of several coolings of each, the amorphous one of lowest energy was annealed by the learned potential PET-MAD. The amorphous ones were 6 from the NEP fitted to PBEsol. VASP, in r²SCAN+rVV10 without spin, then relaxed each glass's atoms at 0 K. Springs hindered gas molecules from forming while it was hot. The density is an input. So fast a quench leaves far more dangling bonds than a real film has, and the composition may really crystallise or unmix.", "cells": 6, "density": {"method": "It's an input.", "g_per_cm3": 1.74}, "pressure": {"method": "The static pressure at that density, in r²SCAN+rVV10 by our DFT code.", "known_error": "It was within 1.5 GPa of VASP's in 19 films. It depends on the quench, and isn't a prediction of a deposited film's stress.", "gpa": -2.2}, "thermal_conductivity": {"method": "Calculated by the harmonic theory of Allen and Feldman, in r²SCAN+rVV10 without spin, by our plane-wave PAW DFT code. That relaxed each cell's atoms again at its volume, to 0.003 eV/Å, and found its force constants by perturbation theory, at 500 eV and the k-point (¼, ¼, ¼). They were interpolated to 4×4×4 wavevectors, with the long-ranged forces of the Born charges. Those forces are left out in cells 1, 3, 4, 5 and 6, where the filled and empty levels at that k-point, which may be a defect's, lie within 0.5 eV, and the levels there are smeared by 0.05 eV. A mode's diffusivity sums its couplings to the others by the heat flux, and we gave that sum's delta function a Gaussian's standard deviation of 1.8 meV, which is four spacings of the lower half of the modes. The modes have Bose–Einstein statistics, and the structure is frozen at every temperature. Anharmonicity, the long free paths of sound waves, any electrons' heat and a film's interfaces are left out.", "known_error": "It failed its check, and can read far too low. For 17 films of silicon nitride, silicon and carbon at room temperature, it gave a median 0.7 of the measured value, and 0.4 to 1.0 for eight in ten. It told them apart no better than one constant does. Hydrogenated silicon came out at a third of the measured value, and a bulk diamond-like carbon at under a tenth. Three carbon films read 0.8 to 1.5 at room temperature, and 0.4 to 0.9 at 100 K.", "numerical_tests": "In tests on ten networks' cells, more k-points moved the value at 300 K by 1% or less, and the Born charges' forces by up to 3%. Twice the atoms raised silicon's by 11%. VASP's force constants, with our own sum, agreed within about 1% in one cell.", "cautions": ["Some of these results are doubtful; see the notes after them."], "at_300_k_w_per_m_k": 0.579, "its_standard_error_over_the_cells": 0.02, "by_cell_at_300_k_w_per_m_k": {"1": 0.536, "2": 0.581, "3": 0.652, "4": 0.594, "5": 0.552, "6": 0.56}, "thermal_diffusivity_at_300_k_mm2_per_s": 0.384, "by_temperature_w_per_m_k": {"100 K": 0.253, "150 K": 0.375, "200 K": 0.466, "250 K": 0.531, "300 K": 0.579, "400 K": 0.641, "500 K": 0.677, "600 K": 0.7}, "notes_on_the_results": {"cautions": ["In cells 2, 3, 4, 5 and 6, halving or doubling the Gaussian changes the value at 100 K by 12 to 16%."]}}, "minimum_thermal_conductivity": {"method": "Cahill and Pohl's formula, for comparison, with the speeds of sound from Voigt's averages of VASP's r²SCAN+rVV10 elastic constants. For those a learned potential proposed how the ions follow a strain.", "known_error": "For 17 films, the value at 300 K was a median 0.75 of the measured one, and 0.55 to 1.5 for eight in ten. It told them apart no better than one constant does.", "longitudinal_and_transverse_speeds_km_per_s": [7.28, 4.55], "at_300_k_w_per_m_k": 1.3, "at_high_temperature_w_per_m_k": 1.6}, "thermodynamics": {"method": "Our harmonic sums over the same r²SCAN+rVV10 modes of our DFT code, at constant volume.", "known_error": "They weren't checked against measurements. They leave out anharmonicity, expansion, the glass transition and the configurational entropy.", "heat_capacity_j_per_g_k": {"100 K": 0.205, "150 K": 0.383, "200 K": 0.561, "250 K": 0.726, "300 K": 0.869, "400 K": 1.09, "500 K": 1.24, "600 K": 1.34}, "vibrational_entropy_at_300_k_j_per_k_and_mole_of_atoms": 8.88, "zero_point_energy_mev_per_atom": 155.0}, "vibrations": {"method": "Our sums over the same harmonic r²SCAN+rVV10 modes and Allen–Feldman diffusivities of our DFT code, with the cells pooled. A participation ratio is 1 where all atoms share a mode's energy equally.", "known_error": "They weren't checked against measurements. In four cells of various glasses, VASP's wavenumbers agreed within about 5 cm⁻¹ (root mean square). So small a cell describes the lowest band poorly, and overstates a localised mode's participation ratio.", "columns": ["per cent of the modes", "their mean diffusivity in mm²/s", "per cent of the conductivity at 300 K", "their mean participation ratio at Γ", "per cent of the infrared intensity at Γ, by the Born charges of cell 2"], "by_wavenumber_per_cm": {"0 to 200": [7.2, 0.93, 35.1, 0.29, 1.1], "200 to 400": [19.7, 0.471, 42.4, 0.33, 3.6], "400 to 600": [15.7, 0.247, 13.6, 0.28, 12.5], "600 to 800": [21.6, 0.137, 6.9, 0.26, 42.6], "800 to 1000": [17.8, 0.075, 2.0, 0.12, 29.9], "1000 to 1200": [5.5, 0.018, 0.1, 0.04, 3.7], "1200 to 1400": [2.1, 0.004, 0.0, 0.03, 3.3], "1400 to 1600": [0.7, 0.002, 0.0, 0.02, 0.0], "2000 to 2200": [1.5, 0.003, 0.0, 0.01, 2.0], "2200 to 2400": [0.2, 0.0, 0.0, 0.01, 0.3], "2800 to 3000": [1.9, 0.001, 0.0, 0.01, 0.3], "3000 to 3200": [6.1, 0.001, 0.0, 0.01, 0.6]}}, "notes_on_the_results": {"remarks": ["The cells that count have small voids, as 3% of their volume lies over 2.5 Å from any atom."]}, "run_times": ["r²SCAN+rVV10 relaxation, perturbation theory and Allen–Feldman sums in our DFT code, 5 runs (123 to 125 atoms): 754 to 1,420 s each on 16 vCPUs (AMD EPYC).", "r²SCAN+rVV10 relaxation, perturbation theory with a field and Allen–Feldman sums in our DFT code (123 atoms): 926 s on 16 vCPUs (AMD EPYC)."]}